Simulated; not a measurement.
{"formula": "Fe3Al", "space_group": "Fm-3m", "property": "dilute substitutional solute", "of": {"solute": "Cu"}, "method": {"name": "r²SCAN supercell, relaxed in a fixed cell and corrected for its strain", "program": "dft", "known_error": "In pure non-magnetic metals, plain r²SCAN missed 22 measured heats of solution by 0.13 eV on average and up to 0.5, 32 changes of volume by 0.6 Å³ and up to 3.8, with transition metals' the worst, and 18 bindings with a vacancy by 0.07 eV and up to 0.2, and all three heats at saturation were 0.3 to 0.7 eV too high; no compound was checked; no magnet was checked in this functional."}, "notes": ["One atom of Cu took the place of one of Fe or Al in a ferromagnetic supercell of 64 atoms that repeats every 10.0 Å, and the atoms were relaxed in the fixed cell. Each of three unlike sites was calculated.", "An element's sites are numbered in the order in which the structure lists them.", "The remaining notes are on the crystal's structure and ground state.", "A real form can lie above another if it is made at high pressure or temperature. DFT can also misrank two forms, as r²SCAN puts rutile above anatase, and hcp Co above bcc.", "r²SCAN puts the magnetic metals Cr, Fe and Co too low in energy beside many of their compounds, so one that has been made can seem unstable, most of all where that element is among its competing phases.", "r²SCAN can give a metal moments that are too large, or that the real one lacks, and can choose the wrong order."], "caution": "The crystal's structure or ground state is in some doubt; see the notes after the results.", "values": {"heat_of_solution_from_its_element_eV": null, "heat_of_solution_at_saturation_eV": null, "change_of_volume_Å3_per_solute_atom": null}, "structure": {"cell": {"a": 5.785}, "sites": [["Fe", "4a", 0, 0, 0], ["Fe", "8c", 0.25, 0.25, 0.25], ["Al", "4b", 0.5, 0.5, 0.5]], "relaxed_in": "r²SCAN", "starting_structure": "a calculated one from the Materials Project"}, "ground_state": {"method": "r²SCAN", "program": "dft", "energy_above_hull_meV_per_atom": 46, "magnetic_order": "ferromagnetic"}, "notes_on_the_results": {"notes": ["With the Cu on Fe1 or Al, a check fails. The crystal itself has a lower form, into which the defect lets it relax. With the atom put back, the supercell of 64 atoms relaxes to 9 meV per atom under the crystal, or 0.57 eV in all. There Al has moved furthest, by 0.21 Å, and to within 0.1 Å the space group is Pnma. In a metal, so small a gain may come from the sampling of k-points. So the numbers below are only as calculated, and none counts as a value.", "Its heat of solution on Fe2 is −0.27 eV, counted from fcc Cu (space group Fm-3m), so dissolving it gives off heat. By these energies the host lies above a mixture of other phases, and so can't grow in equilibrium. The conditions that those would set stand in for its growth, with a chemical potential, counted from the element at 0 K, of −0.05 eV for Fe. The heat would be 0.52 eV on Fe1 and 0.71 eV on Al. At saturation the heat on Fe2 is −0.20 eV, with chemical potentials, counted from the elements at 0 K, of −0.07 eV for Cu and −0.05 eV for Fe, in equilibrium with solid Fe₂Al from Alexandria, solid Fe₅Al (structure by analogy) and solid Cu₉Al₄ from the Materials Project. That heat depends on how stable solid Fe₂Al and solid Fe₅Al really are, for which only a predicted structure was used. With little or no cost even then, it may dissolve far beyond the dilute limit, or form a compound that isn't listed. The host lies 41 meV per atom above its competing phases of other formulas, and is taken as level with them for the chemical potentials, which is a convention: setting them by the host and some of those phases could move a heat by many times that much.", "With the Cu on Fe2, relaxing moves the nearest atoms: 10 Fe by 0.03 Å outwards on average; 4 Al by 0.03 Å inwards. The Cu stays on the site, and as nearest neighbours has 4 Al at 2.48 Å and 10 Fe at 2.56 to 2.90 Å. By the cell's stress and the host's bulk modulus, each atom of Cu would shrink the crystal by 0.3 Å³, or 3% of a mean atom's volume. The Cu has next to no moment. It changes the crystal's net moment by −2.67 μB.", "No site between the atoms was calculated. Each cell was relaxed again after the Cu had been pushed 0.3 Å off its place, so that no symmetry could hold it. That lowered the cell's energy by 0.61 eV for the lone Cu on Fe1 and 0.38 eV for the lone Cu on Al, and the results above are for those forms. A lower form may still have been missed. Zero-point motion and the entropy of vibrations are left out.", "The remaining notes are on the crystal's structure and ground state.", "The crystal lies 46 meV per atom above another structure of this formula, one from our own calculations in space group R-3m."]}, "run_times": {"this_property": ["Choice of a supercell: 4 s on 16 vCPUs (AMD EPYC).", "r²SCAN single point (4 atoms, 3,456 k-points, spin-polarised): 10 s on 4 vCPUs (AMD EPYC).", "r²SCAN single point, 2 runs (4 atoms, 3,456 k-points, spin-polarised): 11 to 12 s each on 4 vCPUs (AMD EPYC).", "r²SCAN single point, 17 runs (64 atoms, spin-polarised): from 21 s (3×3×3 k-mesh) to 17 min (6×6×6 k-mesh) on 16 vCPUs (AMD EPYC), summing to 73 min.", "r²SCAN relaxation in a fixed cell, 11 runs (64 atoms, 3×3×3 k-mesh, spin-polarised): from 25 s (3 steps) to 6.5 min (9 steps) on 16 vCPUs, summing to 29 min.", "Together these used 27 vCPU-hours.", "Its runs, timed or not, include those on the perfect crystal, but not any shared ones behind its elements' energies and its competing phases."]}}